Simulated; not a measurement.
{"formula": "Pr2CBr", "space_group": "P6_3/mmc", "property": "optical response and colour of a metal", "method": {"name": "r²SCAN", "program": "our DFT code", "known_error": "In our tests on 21 metals, its reflectance near 633 nm missed the measured one by 4 percentage points in the median, but by 19 to 28 in copper, TiN and AuAl₂, and in an earlier test by 38 in VN."}, "notes": ["The spectrum is that of independent particles, without local fields or spin–orbit coupling. The free electrons' damping isn't calculated, but taken as 0.1 eV. The transitions between bands are smeared by 0.1 eV, and their lifetimes, which would smooth peaks and dips, are left out.", "A reflectance is a flat surface's at normal incidence, and the colour is that of its mirror reflection in daylight. They and ε are means over polarisations. The film is free-standing and has that mean ε, and the sunlight is AM1.5G. The sphere is far smaller than the wavelength, and a value for a range is a mean over photon energy.", "The 4f electrons of Pr are held in the core, so every transition from or to them is missing.", "The lowest plasmon is taken as the first energy at which ε₁ rises through zero with an ε₂ under 2, or under 5 if that zero is sharp. The strongest peak of energy loss can lie far higher. Over 8 eV ε₁ often grazes zero, so the plasmon can be many eV wide, and another zero could have counted. Its energy hasn't been tested against measurement.", "The remaining notes are on the crystal's structure and ground state.", "Pr is calculated as trivalent, with its 4f electrons held in the core, so their moment and levels are left out. Its PAW file is pslibrary's, regenerated with an added f projector that was set by agreement with VASP."], "values": {"unscreened_plasma_energy_of_free_electrons_eV": 3.35, "least_unscreened_plasma_energy_over_polarisations_eV": 0.49, "polarisation_of_plasmon_and_onset": "across c", "lowest_plasmon_eV": 10.02, "interband_onset_eV": 0.92, "reflectance_percent": {"450 nm": 30, "550 nm": 29, "633 nm": 28, "650 nm": 27}, "permittivity_at_633_nm": {"ε1": 7.9, "ε2": 5.0}, "interband_ε2": {"0.5 eV": 0.0, "0.75 eV": 0.17, "1 eV": 1.8, "1.25 eV": 3.8, "1.5 eV": 3.8, "2 eV": 5.2, "3 eV": 7.3, "5 eV": 5.6}, "colour_CIELAB": {"L*": 60, "a*": 1, "b*": -1, "C*": 2}, "sunlight_absorbed_by_an_opaque_piece_percent": 65, "daylight_through_a_10_nm_film_percent": 52, "width_of_hyperbolic_range_eV": 0.71, "absorption_of_a_small_sphere_in_water_um2_per_um3": {"400 to 700 nm": 12, "700 to 1350 nm": 12}, "mean_interband_ε2_from_800_to_2500_nm": 2.0}, "structure": {"cell": {"a": 3.849, "c": 15.007}, "sites": [["Pr", "4f", "1/3", "2/3", 0.5923], ["C", "2a", 0, 0, 0], ["Br", "2c", "1/3", "2/3", 0.25]], "relaxed_in": "r²SCAN", "starting_structure": "a calculated one from the Materials Project"}, "ground_state": {"method": "r²SCAN", "program": "our DFT code", "energy_above_hull_meV_per_atom": 0, "magnetic_order_without_4f_moments": "none"}, "notes_on_the_results": {"notes": ["The free electrons' plasma energy is 3.35 eV (4.1 across c and 0.5 along c). The plasmon is given for light polarised across c, where the crystal conducts best. That polarisation's ε₁ first rises through zero at 1.27 eV, but with an ε₂ of 5.3 that is too damped to count as a plasmon. The lowest zero that is sharp, or has little loss, is the plasmon at 10.02 eV.", "Up to 8 eV, the mean ε₂ of the transitions between bands has local peaks of 10 at 3.8 eV and 7.3 at 7.5 eV. For light polarised across c, the ε₂ of the transitions between bands first reaches 1 at 0.92 eV. A clear window, in which it stays under 1 just above the plasmon, is looked for only where the plasmon lies under 5 eV.", "At 633 nm, by axis, ε is 4.8 + 4.8i across c and 14 + 5.3i along c. Depending on the polarisation, it reflects 24% across c and 36% along c, a contrast of 12 points.", "Between 0.5 and 5 eV, a small sphere of it in water absorbs with its most prominent peak at 1.01 eV, where its cross-section for each volume is 19 μm² per μm³ and ε is −3.8 + 3.7i for the polarisation that absorbs most. By 5 eV that cross-section has risen further, to 46. The sphere's plasmon needs ε₁ near −3.5 and a small ε₂.", "From 0.3 eV, the lowest energy that is looked at, to 1.01 eV the crystal is hyperbolic: ε₁ is negative for one polarisation and positive for another, and in both larger in size than ε₂. The loss matters least at 0.68 eV, where ε is −25 + 5.2i across c and 11 + 0.22i along c. Its upper end is set by the negative ε₁, and just beyond it ε is −3.5 + 3.8i across c."]}, "run_times": {"this_property": ["Our DFT code, r²SCAN single point with independent-particle optics (8 atoms, 363 k-points, 74 empty bands): 9.1 min on 4 vCPUs (AMD EPYC)."]}}